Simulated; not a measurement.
{"formula": "La4IrPt2", "space_group": "C2/m", "property": "Bader charges", "method": {"name": "r²SCAN, with Bader's analysis of the density", "program": "our DFT code", "known_error": "In our tests on over 100 crystals, our DFT code's and VASP's mean charges of an element differed by 0.01 e in the median, and by about 0.3 e at most, in perchlorates, where our DFT code's match a calculation with all the electrons."}, "notes": ["Sites are numbered by element in the order of the structure's list, and are given only where an element's atoms differ by 0.05 e or more.", "A Bader charge is not an oxidation state: in a salt it's usually smaller, and in an alloy it also counts how the atoms share the space.", "Our own script averages the atoms' charges, and gives any maximum of the density on a bond between two like atoms of a non-metal or metalloid to those atoms.", "Electrons between the atoms, as in an electride, count as an atom's unless the density has a maximum there.", "The values leave out spin–orbit coupling."], "values": {"mean_charges_e": {"La": 1.32, "Ir": -1.88, "Pt": -1.7}, "charges_of_unlike_sites_e": {"La1": 1.27, "La2": 1.37}, "mean_basin_volumes_Å3": {"La": 27.2, "Ir": 34.0, "Pt": 33.4}}, "structure": {"cell": {"a": 15.011, "b": 4.367, "c": 7.19, "beta": 117.2}, "sites": [["La", "4i", 0.1344, 0, 0.7989], ["La", "4i", 0.3847, 0, 0.7188], ["Ir", "2a", 0, 0, 0], ["Pt", "4i", 0.2457, 0, 0.2524]], "relaxed_in": "r²SCAN", "starting_structure": "a calculated one from the Alexandria database"}, "ground_state": {"method": "r²SCAN", "program": "our DFT code", "energy_above_hull_meV_per_atom": 56, "magnetic_order": "none"}, "run_times": {"this_property": ["Our DFT code, r²SCAN single point with Bader charges (7 atoms, 480 k-points): 14 s on 16 vCPUs (AMD EPYC)."]}}